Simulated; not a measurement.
{"formula": "BaTa4O11", "space_group": "R32", "property": "band gap under pressure", "method": {"name": "r²SCAN, from cells of slightly less and more volume with the shape and atoms relaxed, at 0 K", "program": "dft", "known_error": "In our tests of r²SCAN on nine mostly stiff crystals without moments, the gap's dE/d ln V was on average 1.0 eV from the measured one and its dE/dP 7 meV per GPa, though a soft crystal's error per GPa can be many times that."}, "notes": ["The slopes leave out spin–orbit coupling, which can change them.", "The remaining notes are on the crystal's structure and ground state.", "In a wide-gap oxide of Ti, V, Nb, Ta, Mo or W, the gap in r²SCAN is typically 0 to 15% below the measured edge of absorption, by our tests.", "With spin–orbit coupling a gap in r²SCAN is usually too narrow, so it needn't be nearer the real one than the gap without."], "structure": {"cell": {"a": 6.284, "c": 36.979}, "sites": [["Ba", "6c", 0, 0, 0.0771], ["Ta", "6c", 0, 0, 0.2493], ["Ta", "9d", 0.6266, 0, 0], ["Ta", "9e", 0.3565, 0, 0.5], ["O", "6c", 0, 0, 0.1556], ["O", "6c", 0, 0, 0.3431], ["O", "9d", 0.2467, 0, 0], ["O", "9e", 0.7564, 0, 0.5], ["O", "18f", 0.034, 0.7648, 0.2816], ["O", "18f", 0.043, 0.2718, 0.7819]], "relaxed_in": "r²SCAN", "starting_structure": "a guess, made by putting other elements into another crystal's structure, and relaxing or resizing it with learned potentials"}, "values": {"gap_slope_with_pressure_meV_per_GPa": 17.1, "gap_slope_with_log_volume_eV": -3.22, "least_direct_gap_slope_with_log_volume_eV": -3.95, "hydrostatic_bulk_modulus_GPa": 189}, "ground_state": {"method": "r²SCAN", "program": "dft", "energy_above_hull_meV_per_atom": 2, "band_gap_eV": 3.8, "band_gap_with_spin_orbit_eV": 3.67, "magnetic_order": "none"}, "notes_on_the_results": {"notes": ["With 2% less and more volume (steps of 0.02 in ln V), and the shape and atoms relaxed, the pressure changes by +3.91 and −3.64 GPa, which is a bulk modulus of 189 GPa. Each 1% of volume changes a by 0.34% and c by 0.32%.", "The r²SCAN gap changes by +65 meV when squeezed and by −64 meV when stretched, so dE/d ln V is −3.22 eV and dE/dP is 17.1 meV per GPa.", "The least direct gap changes by +79 meV when squeezed and by −79 meV when stretched, so its dE/d ln V is −3.95 eV and its dE/dP is 20.9 meV per GPa."]}, "run_times": {"this_property": ["r²SCAN relaxation in a fixed cell, 7 runs (32 atoms, 100 k-points): from 17 s (1 step) to 51 s (6 steps) on 16 vCPUs (AMD EPYC), summing to 3.6 min.", "r²SCAN single point with band energies, 3 runs (32 atoms, bands at 27 k-points): from 16 s to 19 s (both of those: 32 k-points) on 16 vCPUs (AMD EPYC), summing to 52 s.", "Together these used 71 vCPU-minutes."]}}